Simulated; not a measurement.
{"title": "A matched pair for the selective deposition of Mo: MoF₆, with no inhibitor, on CoSi₂(111) and on Si₃N₄", "precursor": "MoF₆ [molybdenum hexafluoride]", "co-reactant": "H₂ [hydrogen]", "series": ["Selective deposition: MoF₆ [molybdenum hexafluoride], with no inhibitor, on two surfaces. The first is each member in turn, and the second is amorphous Si₃N₄ with 4.3 NH₂ and 4.3 NH per nm²"], "method": "Plane-wave PAW DFT, on periodic slabs. Learned potentials quenched any glass and proposed the poses and paths, and r²SCAN+rVV10 refined the lowest, so it gives the structures, bond lengths and charges. The other functionals' energies are single points on those structures, with hybrids only where the slab has a gap. A lower pose or path may exist, and only a few sorts of first reaction were searched.", "known_errors": "Such calculations failed our test of whether they predict a measured selectivity. A kinetic rule, which we fixed beforehand, turned their energies into a call of growth on one surface, on the other, or with no selectivity. It was right for 22 of 50 published cases (44%), where always saying “no selectivity” is right for 25. Of the 25 selective cases it got 6 and had 3 backwards, and it called 9 of the other 25 selective. Where all the functionals agreed it was right for 19 of 38. On 24 further cases it got 11, as does that same guess. This tests the slabs, the energies and that rule together, and says nothing of any one energy's accuracy. The simpler comparisons of rates that are given here weren't tested themselves, and neither they nor the methods' agreement should be read as a forecast of whether or where a film grows. Each surface is one small, ideal patch, which is taken to stay as it is. A rate is that of the most reactive site that was found, however scarce, so a face with few such sites can seem as reactive as one with many. Steps, grain boundaries, dirt, later reactions, the precursor's decomposition in the gas and the growth of nuclei are left out, so a ratio of first steps' rates isn't a film's selectivity. This method's transition states missed our check against measurements: r²SCAN+rVV10 put 18 of 19, mostly of small molecules on silicon and metals, lower against the gas than experiments do, and was off by 0.38 eV on average (76% of their mean size, or 3.7 decades in a rate at 250 °C), and rev-vdW-DF2 by 0.30 eV (59%). A second check judged r²SCAN+rVV10's mean errors by pass marks that we fixed beforehand. Its measurements are mostly of small molecules, and its desorptions mostly of weakly bound ones, near 200 K. The 55 free-energy barriers to desorption from metals were 22% off, mostly too high, which passes, but is no better than guessing one value for all (rev-vdW-DF2 was 30% off, mostly too low, and misses). Without Au and Ag r²SCAN+rVV10's error is 32%, which would miss. The 31 on bare oxides and graphite were 18% off, which passes (rev-vdW-DF2 was 29% off, and misses). The 20 prefactors of desorption were 1.5 decades off, mostly too high, which only just passes, but is no better than guessing one value for all. The 16 free-energy barriers to a first reaction on metals were 26% off, mostly too low, which misses (rev-vdW-DF2 was 26% off, mostly too low, and misses). The 14 free-energy barriers to a layer's decomposition on metals were 51% off, mostly too high, which misses, and is no better than guessing one value for all (rev-vdW-DF2 was 50% off, and misses). The worst was four times too high, in a perfect layer that left its fragments no free site, and 3 more layers gave no value. The 10 chances that a precursor reacts at a collision were 4.2 decades off, too high in 8, which misses, and is no better than guessing one value for all (rev-vdW-DF2 was 4.0 decades off, too high in 8, and misses). About half of those references are our estimates from the dose that saturates a face, whereas the calculation is for its best site. The 12 chances that H₂ or CH₄ reacts at a collision with a metal were 1.6 decades off, too high in 12, which passes (rev-vdW-DF2 was 1.0 decades off, too high in 10, and passes). The 43 full layers' densities were 27% off, which misses. On metals the outcome was right for 42 of 43 molecules that react on heating, and 18 of 27 that leave whole, which misses. Another 5 of its slowest cases hadn't ended. No rate was checked for a precursor of Mo, Ru or Hf, on a native oxide, or for any precursor on a layer. The Si₃N₄ slab isn't in its lowest form. The values here count from the slab as it was prepared, unless they say otherwise.", "definitions": "Energies are electronic ones, in eV, with no zero-point term. A binding energy, a top and a reaction energy count from the surface and the molecule apart, and are negative where they lie lower. A reaction's top is its highest saddle, or what stands in for one, and its products may lie higher still. Its barrier is that top above the whole molecule's bound state, as it's given. No barrier was searched between that state and the gas or a path's start, so the desorption barrier is taken as the binding's size. A reaction's values are those of the site where its path was followed, and its product may lie lower at another. A table of the fastest reaction's rates takes each method's own fastest at each temperature. A star marks what is bound to the surface, and ·H a molecule or ligand that has taken up a hydrogen.", "rates": {"about": "Rates are by transition-state theory, from each named method's energies on r²SCAN+rVV10's structures, with a value for each temperature. The spread is the range of the methods' logarithms. rev-vdW-DF2 and optB88-vdW are close kin, so their agreement shows little. Gases are ideal, with their translation, rigid rotation, symmetry number and spin. Calculated vibrations are r²SCAN+rVV10's harmonic ones, of the whole molecule and of the surface's light atoms that it engages. A small imaginary one counts as real, and any under 50 cm⁻¹ is raised to that. Estimated vibrations come from a rule of ours, which turns a gas's rigid motions into soft vibrations and is fitted to calculated ones, so their prefactors are only typical ones. On 919 calculated states, most of them outside that fit, it misses the free energy's thermal part by 12% on average (about 13-fold in a rate at 280 °C), and by far more with bulky ligands, so it's shifted to match a like calculated state where there is one. Every site is taken to cover 0.2 nm², to match the calculated one, to ignore its neighbours and to trap each molecule that strikes it while it's empty. Desorption follows from that by detailed balance. “At once” marks a constant over kT/h, about 10¹³ s⁻¹, where this theory fails and no spread is given. A reaction's rate is how fast an unreacted site is converted for good, if that were its only reaction. A product can fall back until its by-product leaves, or until a further step uses it up, which is assumed to take a second. Only the time that a site spends unreacted is counted, so a rate can exceed that step's. An H atom that splits off an arriving molecule on a metal is assumed not to return. The rate includes the wait for a molecule, so it can't exceed the collisions, and methods that all reach that limit may still differ on the barrier. Tunnelling, other conformers and a weakly bound molecule's free gliding are left out, so the spread isn't the whole error. These are single steps on an ideal face, and not rates of growth.", "celsius": [250, 400, 550], "pressures_Pa": {"precursor": 10, "co-reactant": 100}}, "surfaces": {"CoSi₂(111)": {"is": "bare CoSi₂(111), ending in a Si–Co–Si trilayer", "work_function_eV": {"r²SCAN+rVV10": 5.33}}, "Si₃N₄": {"is": "amorphous Si₃N₄ with 4.3 NH₂ and 4.3 NH per nm²", "note": "This is one patch of 1.2 nm² of one glass, whose sites differ from each other and from other patches'. Its top has tetrahedra that share an edge, which may be unusually reactive.", "slab's_band_edges_from_the_vacuum_eV": {"r²SCAN+rVV10": {"highest_filled": -4.53, "lowest_empty": -0.76}, "HSE06-D3(BJ)": {"highest_filled": -5.15, "lowest_empty": -0.75}}}}, "precursor_on_the_clean_surfaces": {"CoSi₂(111)": {"cell": "1.10 nm², 81 atoms before the gas, 3×3 k-points and 570 eV", "doubts": ["Some of these results are doubtful; see the notes after them."], "whole_molecule": {"held_by": "3 bonds between its F and the face's Si", "shortest_distances_Å": {"its F to the face's Si": 1.69}, "its_most_stretched_bond": "Mo–F, by 23%", "bader_charge_of_the_bound_molecule_e": -2.0, "binding_energy_eV": {"r²SCAN+rVV10": -2.88, "rev-vdW-DF2": -1.53, "optB88-vdW": -1.59, "spread": "1.35 eV (47%)"}, "vibrations": "calculated", "desorption": {"log10_prefactor_per_second_at_400_C": 15.9, "log10_rate_constant_per_second": {"r²SCAN+rVV10": [-10.6, -4.7, -1.0], "rev-vdW-DF2": [2.4, 5.4, 7.3], "optB88-vdW": [1.8, 5.0, 7.0], "spread": [13.0, 10.1, 8.3]}}}, "fastest_reaction_by_r²SCAN+rVV10_at_400_C": {"equation": "MoF₆ → MoF₅* + F*", "doubts": ["Some of these results are doubtful; see the notes after them."], "sort": "scission of its Mo–F bond", "lengths_at_its_top_Å": {"Mo–F, parting": 2.25}, "bader_charge_of_the_gas's_atoms_at_its_end_e": -2.21, "reaction_energy_eV": {"r²SCAN+rVV10": -3.22, "rev-vdW-DF2": -2.37, "optB88-vdW": -2.44, "spread": "0.85 eV (26%)"}, "vibrations": "calculated", "log10_prefactor_per_second_at_400_C": 13.0, "notes_on_the_results": {"doubts": ["By r²SCAN+rVV10 at 400 °C its product mostly falls back, so its rate rests on the assumed further step, and would be higher if that is quicker, as when its parts move apart on the metal or one of them desorbs.", "Another proposed path, which might be lower, came to nothing in DFT.", "One of its bonds parts where no saddle was located, so its saddle is that of another stage.", "Its saddle is very loose, or another motion's."]}}, "notes_on_the_results": {"doubts": ["The face has rearranged under the bound molecule, in that 5 of its Si–Si bonds parted. The binding includes that, and no barrier to it was searched for.", "The bound molecule has a bond far longer than in the gas (Mo–F, by 23%), so it's only loosely called whole."]}}, "Si₃N₄": {"cell": "1.16 nm², 105 atoms before the gas, 1×1 k-points and 570 eV", "whole_molecule": {"held_by": "1 bond between its Mo and the face's N and 4 hydrogen bonds between its F and the face's H", "shortest_distances_Å": {"its Mo to the face's N": 2.32, "its F to the face's H": 2.12}, "bader_charge_of_the_bound_molecule_e": -0.38, "binding_energy_eV": {"r²SCAN+rVV10": -1.23, "rev-vdW-DF2": -0.95, "optB88-vdW": -1.14, "HSE06-D3(BJ)": -1.15, "spread": "0.28 eV (23%)"}, "vibrations": "calculated", "desorption": {"log10_prefactor_per_second_at_400_C": 17.3, "log10_rate_constant_per_second": {"r²SCAN+rVV10": [7.0, 9.3, 10.8], "rev-vdW-DF2": [9.7, 11.4, 12.5], "optB88-vdW": [7.9, 10.0, 11.3], "HSE06-D3(BJ)": [7.8, 9.9, 11.3], "spread": [2.7, 2.1, 1.7]}}}, "fastest_reaction_by_r²SCAN+rVV10_at_400_C": {"equation": "N–H* + MoF₆ → N–MoF₅* + HF", "doubts": ["Some of these results are doubtful; see the notes after them."], "sort": "exchange of its F with the face's N–H", "lengths_at_its_top_Å": {"N–H, parting": 1.43, "Mo–F, parting": 1.9, "Mo–N, forming": 2.2}, "reaction_energy_with_the_by_product_in_the_gas_eV": {"r²SCAN+rVV10": -0.37, "rev-vdW-DF2": -0.33, "optB88-vdW": -0.47}, "desorption_barrier_of_the_by_product_eV": {"r²SCAN+rVV10": 0.44, "rev-vdW-DF2": 0.39, "optB88-vdW": 0.44, "HSE06-D3(BJ)": 0.35, "spread": "0.09 eV (20%)"}, "vibrations": "calculated", "log10_prefactor_per_second_at_400_C": 12.1, "notes_on_the_results": {"doubts": ["Another proposed path, which might be lower, came to nothing in DFT."]}}, "other_reactions": [{"equation": "MoF₆ → MoF₅* + F*, opening one of the face's Si–N bonds", "r²SCAN+rVV10": {"reaction_energy_eV": -1.85}, "notes_on_the_results": {"doubts": ["At 400 °C its product mostly falls back."]}}]}}, "co_reactant_on_the_clean_surface": {"CoSi₂(111)": {"cell": "1.10 nm², 81 atoms before the gas, 3×3 k-points and 510 eV", "whole_molecule": {"held_by": "no bond or hydrogen bond, going by distances", "shortest_distances_Å": {"its H to the face's Si": 3.5}, "bader_charge_of_the_bound_molecule_e": -0.01, "binding_energy_eV": {"r²SCAN+rVV10": -0.04, "rev-vdW-DF2": -0.06, "optB88-vdW": -0.08, "spread": "0.04 eV"}, "vibrations": "calculated", "desorption": {"log10_prefactor_per_second_at_400_C": 10.7, "log10_rate_constant_per_second": {"r²SCAN+rVV10": [11.4, 11.3, 11.2], "rev-vdW-DF2": [11.2, 11.1, 11.0], "optB88-vdW": [11.0, 11.0, 10.9], "spread": [0.4, 0.3, 0.3]}}}, "fastest_reaction_by_r²SCAN+rVV10_at_400_C": {"equation": "H₂ → H* + H* (one of its paths)", "doubts": ["Some of these results are doubtful; see the notes after them."], "sort": "a reaction in which its H–H bond parts", "lengths_at_its_top_Å": {"H–H, parting": 0.76, "H–Si, forming": 2.72}, "bader_charge_of_the_gas's_atoms_at_its_end_e": -0.92, "barrier_eV": {"r²SCAN+rVV10": 0.35, "rev-vdW-DF2": 0.48, "optB88-vdW": 0.52, "spread": "0.17 eV (49%)"}, "top_eV": {"r²SCAN+rVV10": 0.3, "rev-vdW-DF2": 0.42, "optB88-vdW": 0.44, "spread": "0.14 eV (47%)"}, "reaction_energy_eV": {"r²SCAN+rVV10": -0.82, "rev-vdW-DF2": -0.55, "optB88-vdW": -0.47, "spread": "0.35 eV (43%)"}, "vibrations": "calculated", "log10_prefactor_per_second_at_400_C": 11.0, "notes_on_the_results": {"doubts": ["By r²SCAN+rVV10 at 400 °C its H could return within a second, so its rate holds only if that H is carried off."]}}, "log10_rate_of_the_fastest_reaction_per_site_per_second": {"r²SCAN+rVV10": [2.6, 3.4, 3.9], "rev-vdW-DF2": [1.6, 2.6, 3.3], "optB88-vdW": [1.3, 2.4, 3.1], "spread": [1.3, 1.0, 0.8]}, "other_reactions": [{"equation": "H₂ → H* + H* (one of its paths)", "r²SCAN+rVV10": {"top_eV": 0.31, "reaction_energy_eV": -0.82}}]}}, "co_reactant_on_what_the_precursor_leaves_at_250_C": {"Si₃N₄": {"the_fragment": "It's the product of N–H* + MoF₆ → N–MoF₅* + HF. The fragment is taken as given. By r²SCAN+rVV10 at 250 °C and 10 Pa it forms at 10^4.0 s⁻¹ for each site. That first reaction has doubts of its own. An atom that is called the face's may be the fragment's.", "cell": "1.16 nm², 110 atoms before the gas, 1×1 k-points and 570 eV", "whole_molecule": {"held_by": "no bond or hydrogen bond, going by distances", "shortest_distances_Å": {"its H to the face's Si": 3.14}, "bader_charge_of_the_bound_molecule_e": 0.0, "binding_energy_eV": {"r²SCAN+rVV10": -0.08, "rev-vdW-DF2": -0.09, "optB88-vdW": -0.11, "HSE06-D3(BJ)": -0.1, "spread": "0.03 eV"}, "vibrations": "calculated", "desorption": {"log10_prefactor_per_second_at_400_C": 12.4, "log10_rate_constant_per_second": {"r²SCAN+rVV10": [12.7, 12.6, 12.6], "rev-vdW-DF2": [12.6, 12.6, 12.5], "optB88-vdW": [12.4, 12.4, 12.4], "HSE06-D3(BJ)": [12.5, 12.5, 12.4], "spread": [0.3, 0.2, 0.2]}}}, "fastest_reaction_by_r²SCAN+rVV10_at_400_C": {"equation": "MoF₅* + H₂ → MoHF₄* + HF", "doubts": ["Some of these results are doubtful; see the notes after them."], "sort": "transfer of its hydrogen to the fragment's F", "lengths_at_its_top_Å": {"H–H, parting": 2.05, "Mo–F, parting": 3.18, "Mo–H, forming": 1.65}, "barrier_eV": {"r²SCAN+rVV10": 0.89, "rev-vdW-DF2": 0.95, "optB88-vdW": 1.01, "HSE06-D3(BJ)": 0.98, "spread": "0.12 eV (13%)"}, "top_eV": {"r²SCAN+rVV10": 0.81, "rev-vdW-DF2": 0.86, "optB88-vdW": 0.9, "HSE06-D3(BJ)": 0.88, "spread": "0.09 eV (11%)"}, "reaction_energy_with_the_by_product_in_the_gas_eV": {"r²SCAN+rVV10": 1.25, "rev-vdW-DF2": 1.23, "optB88-vdW": 1.31, "HSE06-D3(BJ)": 0.86, "spread": "0.45 eV (36%)"}, "the_same_with_the_product_settled_to_a_lower_form_which_the_rates_do_not_use_eV": {"r²SCAN+rVV10": 1.02, "rev-vdW-DF2": 0.99, "optB88-vdW": 1.09, "HSE06-D3(BJ)": 0.54, "spread": "0.55 eV (54%)"}, "desorption_barrier_of_the_by_product_eV": {"rev-vdW-DF2": 0.59, "optB88-vdW": 0.63, "HSE06-D3(BJ)": 0.6}, "vibrations": "calculated", "log10_prefactor_per_second_at_400_C": 9.0, "notes_on_the_results": {"doubts": ["Its saddle is very loose, or another motion's."]}}, "log10_rate_of_the_fastest_reaction_per_site_per_second": {"r²SCAN+rVV10": [-6.8, -4.6, -3.3], "rev-vdW-DF2": [-7.2, -5.0, -3.6], "optB88-vdW": [-7.6, -5.2, -3.8], "HSE06-D3(BJ)": [-7.3, -5.1, -3.7], "spread": [0.8, 0.6, 0.5]}}}, "comparison": {"about": "These are calculated steps on ideal slabs, and no forecast of whether or where a film grows, even where the methods agree. A rule that we built on such steps called 22 of 50 published cases of selective deposition rightly (44%), where always saying “no selectivity” gets 25. What follows comes from the same states as the rates above. The precursor's uptake is how often an empty site gains it for at least a second. Where the bound molecule stays that long, every collision is assumed to count, less any that a calculated saddle before that state turns back. Otherwise it's the collisions times the chance of its likeliest reaction that leaves its central atom there. It has a range where a product can fall back or carry that atom off, or where the whole molecule, if it ignored its neighbours, would fill most sites but leaves within a second, as the further step that uses that state up takes a second or no time. Where r²SCAN+rVV10 has a by-product leave within that second, its calculated exit is the further step, and gives no range.", "log10_of_the_precursor's_uptake_on_CoSi₂(111)_over_that_on_Si₃N₄": {"r²SCAN+rVV10": [0.2, 1.0, 1.7], "rev-vdW-DF2": [2.2, 2.7, "0.6 to 3.3"], "optB88-vdW": [0.5, 1.8, "-0.9 to 2.4"], "spread": [2.0, 1.7, 2.6]}, "at_400_C": "By r²SCAN+rVV10, on CoSi₂(111) the precursor binds by 2.9 eV and stays, and is assumed to be taken up at every collision, which is an upper limit, as any barrier on its way in is left out. On CoSi₂(111) its bound state already has a bond far longer than in the gas, and so is partly reacted. On CoSi₂(111) the face has to rearrange to reach its bound state. On Si₃N₄ the precursor is taken up by reacting (N–H* + MoF₆ → N–MoF₅* + HF), at about 10^3 s⁻¹. Its calculated uptake is at least tenfold faster on CoSi₂(111) by all 3 methods. It's over 1 s⁻¹ on both by all 3 methods."}, "run_times": {"about": "Measured hours of all the calculations that this pair draws on, most of which other records share. A card is a GPU.", "programs": ["dft", "dft", "PET-MAD-S 1.6.0", "simple-dftd3 1.7"], "r²SCAN+rVV10": {"core_hours": 935.73}, "rev-vdW-DF2": {"core_hours": 50.73}, "optB88-vdW": {"core_hours": 33.68}, "HSE06-D3(BJ)": {"core_hours": 2.89, "card_hours": 0.09}, "searches, and other runs": {"core_hours": 177.22, "card_hours": 0.1}}}